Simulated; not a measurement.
{"material": "amorphous SiO₂/largely crystalline HfO₂ with an oxide layer of 75% P and 25% Ba", "family": "dipole layers between amorphous silica and largely crystalline hafnia", "design": {"dopant": "P", "codopant": "Ba", "share": 25}, "added_cations_1e14_per_cm2": {"Ba": 1.81, "P": 5.44}, "method": "Learned potentials made this structure. NEP89 quenched the two films, and PET-MAD relaxed them, and then, with every mass set to 25 u, melted the middle of the stack at 5000 K, held it at 3200 K for 4.5 ps, cooled it to 1400 K in 9 ps and then to 100 K, and relaxed it. r²SCAN at 500 eV (PAW, Γ point, dipole correction) then relaxed it for up to 12 steps, towards 0.12 eV/Å. Atoms tagged 0 stayed where the potentials put them, and those tagged 2 moved as one body. The undoped stacks' and crystalline oxides' values were calculated beforehand in the DFT code, with the same PAW files. A threshold shift is the vacuum step of a blank, which is the same stack with a layer of HfO₂, less this stack's. In trials with P alone, no chain of bonds joined the silica to the hafnia in 3 of 16 cells. The shift of such a cell is that of two separate faces with the oxide between them, and not of a bonded gate stack.", "check_against_measurements": "This method missed its check: for six elements, differences between mean shifts were 0.32 V off, where 0.25 was allowed and predicting no change gives 0.44. That supports a large change's direction, and not its size. The other quantities are unchecked. No measured shift was compared for Ba. No measured shift was compared for P.", "limits": "There is no silicon channel, gate metal or fixed charge, and the layer was put at the interface by hand. The potentials have no explicit long-range electrostatics. PET-MAD's energies favour large dipoles more than r²SCAN's do, so it probably exaggerates differences between layers. The slab's free faces can set its gap. The melt's height is fixed by an assumed volume for each oxide, which the added thickness mostly repeats.", "note": "This is one small glass. Its step scatters from glass to glass by 0.6 to 1.2 V, depending on the layer, so only the mean of many is a prediction. A state's shares are as the DFT code divides it among the atoms, and another division would give other shares.", "zero_of_the_shifts": "The blank only adds HfO₂ to HfO₂, which should shift nothing, yet its vacuum step lies 0.26 ± 0.05 V from that of the stack with no layer, for an unknown cause. So the zero of these shifts is unsure by about that much, and those from the blank were mostly more negative than the measured ones.", "threshold_shift_of_all_cells_V": {"mean": -0.817, "standard_error": 0.097, "cells": 127, "mean_from_the_stack_with_no_layer": -0.553}, "r2SCAN": {"vacuum_step_hafnia_less_silica_eV": -0.421, "slab_gap_eV": 4.055, "highest_filled_state_shares": {"O": 0.96, "Si": 0.0, "Hf": 0.04, "Ba": 0.0, "P": 0.0}, "lowest_empty_state_shares": {"O": 0.41, "Si": 0.0, "Hf": 0.58, "Ba": 0.0, "P": 0.0}, "threshold_shift_V": -1.26, "largest_force_left_eV_per_angstrom": 0.117, "dopants": {"Ba": {"effective_coordination_number": 5.58, "oxygen_bond_angstrom": 2.709, "share_of_its_oxygens_on_Si": 0.15, "share_of_its_oxygens_on_Hf": 0.38}, "P": {"effective_coordination_number": 3.89, "oxygen_bond_angstrom": 1.539, "share_of_its_oxygens_on_Si": 0.17, "share_of_its_oxygens_on_Hf": 0.52}}, "Si_O_Si_bridges": 45, "oxygens_on_one_Si": 6, "O_O_bonds": 0}, "structure_from_the_learned_potentials": {"cell_angstrom": [10.5, 10.5, 30.0], "elements": "O O Si O O Si O Si Si O O O Si O O O O O O O O O O Si O O O O O Si Si O Si Si O O O O Si O O O O Si Si O Si Si Si O O Si Si O Si O O O Si O O O Si O Si O O Si O O O Si O O Hf O O O Hf O Hf O O O O O O Hf O O Hf O O O O O Hf O Hf O Hf O Hf O Hf Hf O Hf Hf Hf O Hf O O Hf O O Hf O Hf O Hf O O O O O O O O Hf Hf O Hf O O O O Hf O Hf O O O O Ba O O O O O O O O P P O O P P O O P O O O Ba P O", "tags": "1011100100000111101111000110011001011110001000101000001011010010000110101212212112111221121111211222112222122221212121221122122111121112222112121111111111111111111111111", "positions_angstrom": [[6.202, 10.331, 12.743], [4.267, 9.809, 8.637], [2.359, 2.75, 10.381], [0.326, 5.03, 12.23], [0.992, 2.659, 11.28], [1.011, 0.326, 6.59], [6.202, 9.382, 6.717], [7.481, 0.141, 11.818], [4.406, 6.244, 7.059], [1.91, 1.123, 5.489], [3.037, 5.492, 7.45], [6.726, 3.792, 5.029], [10.164, 8.204, 6.477], [0.901, 6.602, 10.175], [9.954, 2.722, 13.437], [8.846, 0.602, 12.623], [8.873, 3.488, 11.227], [7.624, 4.59, 7.447], [2.229, 9.248, 10.262], [5.07, 9.478, 14.802], [3.629, 3.228, 11.25], [2.732, 1.278, 9.819], [8.337, 10.475, 7.708], [10.288, 6.881, 9.019], [7.386, 8.302, 8.756], [1.995, 3.836, 9.215], [7.864, 9.262, 11.08], [5.408, 3.419, 7.311], [9.9, 5.67, 8.013], [2.963, 8.39, 11.418], [5.042, 9.282, 13.226], [10.489, 1.35, 7.296], [3.357, 1.663, 6.015], [0.662, 6.582, 11.818], [8.288, 2.269, 6.376], [4.732, 5.405, 12.157], [2.042, 7.333, 12.251], [5.547, 7.751, 12.963], [7.723, 7.882, 10.25], [9.252, 4.658, 5.525], [2.946, 2.609, 7.296], [0.332, 9.541, 5.864], [3.623, 9.462, 12.47], [2.288, 4.052, 7.625], [7.985, 3.82, 6.057], [8.599, 2.178, 9.011], [7.779, 2.738, 10.272], [4.647, 9.438, 7.096], [2.79, 10.31, 9.16], [0.233, 6.815, 5.842], [1.908, 10.267, 7.814], [6.268, 4.406, 8.3], [8.918, 1.454, 7.614], [4.84, 5.424, 5.693], [4.588, 3.799, 12.436], [10.433, 8.205, 8.092], [10.094, 7.528, 12.704], [6.62, 3.775, 9.748], [7.622, 9.087, 7.371], [9.084, 7.056, 10.109], [4.16, 0.255, 6.243], [5.475, 5.844, 8.267], [10.314, 3.49, 11.994], [4.175, 7.852, 6.849], [10.364, 5.351, 6.481], [8.543, 8.26, 6.318], [1.026, 4.237, 6.624], [5.286, 6.81, 11.659], [6.684, 6.809, 10.859], [4.233, 2.712, 5.099], [7.116, 1.394, 10.881], [5.255, 3.833, 5.714], [4.733, 3.711, 16.026], [6.625, 0.718, 24.91], [9.346, 2.03, 20.226], [6.628, 4.218, 24.92], [1.374, 0.716, 24.911], [9.357, 0.296, 19.195], [2.67, 9.459, 24.542], [2.275, 9.888, 20.146], [1.172, 5.974, 20.831], [9.395, 2.466, 23.151], [9.055, 3.694, 19.069], [3.372, 2.297, 19.654], [7.283, 1.512, 19.951], [9.067, 7.718, 24.963], [6.673, 5.965, 22.959], [6.929, 9.302, 15.495], [0.79, 2.315, 19.401], [6.67, 9.468, 22.953], [2.032, 2.164, 17.753], [0.053, 0.793, 21.324], [2.715, 6.899, 19.932], [4.833, 7.729, 21.309], [6.674, 2.474, 22.957], [4.17, 7.547, 10.739], [10.337, 9.818, 16.484], [1.422, 5.962, 22.959], [2.672, 2.462, 24.544], [6.626, 7.719, 24.912], [7.436, 10.289, 18.672], [0.219, 4.055, 21.318], [7.921, 9.465, 24.537], [4.142, 9.461, 23.151], [0.008, 0.716, 23.437], [7.922, 2.464, 24.541], [5.671, 3.023, 18.282], [7.922, 5.965, 24.544], [2.671, 5.96, 24.546], [0.007, 7.715, 23.438], [3.815, 7.712, 24.969], [4.435, 5.891, 20.444], [3.82, 4.21, 24.971], [0.337, 8.792, 18.171], [5.256, 7.712, 23.441], [0.185, 7.776, 21.157], [4.144, 5.962, 23.158], [7.345, 6.719, 18.078], [1.374, 7.712, 24.914], [0.011, 4.215, 23.441], [2.73, 4.597, 20.951], [4.019, 9.498, 20.882], [9.066, 0.712, 24.962], [9.393, 9.466, 23.145], [6.367, 5.094, 17.053], [3.814, 0.707, 24.964], [1.424, 2.472, 22.957], [5.964, 10.418, 17.064], [6.05, 6.192, 19.401], [4.876, 0.733, 21.376], [5.358, 2.377, 20.243], [5.261, 4.214, 23.445], [5.279, 4.092, 21.182], [1.91, 2.811, 20.985], [3.866, 8.86, 17.353], [4.147, 2.465, 23.157], [1.42, 9.463, 22.955], [9.07, 4.213, 24.965], [5.256, 0.712, 23.439], [7.702, 8.45, 19.093], [0.366, 9.484, 20.076], [1.377, 4.215, 24.919], [8.392, 10.075, 16.807], [9.394, 5.965, 23.155], [9.056, 6.22, 14.559], [2.153, 6.92, 17.257], [0.39, 3.846, 17.286], [5.106, 10.086, 19.178], [8.056, 1.683, 14.753], [3.688, 0.895, 17.461], [10.281, 0.502, 14.675], [0.097, 8.16, 15.193], [0.974, 0.74, 17.129], [3.589, 3.567, 13.787], [9.954, 4.611, 18.199], [4.518, 10.155, 17.679], [8.384, 8.649, 14.2], [2.912, 5.389, 15.373], [3.315, 3.968, 15.245], [5.19, 4.24, 17.489], [8.988, 5.606, 17.515], [0.349, 5.561, 19.051], [9.274, 1.354, 13.94], [4.027, 4.922, 18.206], [6.786, 7.69, 16.465], [2.42, 2.936, 15.899], [7.405, 4.221, 14.613], [9.526, 7.582, 14.19], [6.002, 3.233, 12.779]]}, "structure_after_r2SCAN": {"cell_angstrom": [10.5, 10.5, 30.0], "elements": "O O Si O O Si O Si Si O O O Si O O O O O O O O O O Si O O O O O Si Si O Si Si O O O O Si O O O O Si Si O Si Si Si O O Si Si O Si O O O Si O O O Si O Si O O Si O O O Si O O Hf O O O Hf O Hf O O O O O O Hf O O Hf O O O O O Hf O Hf O Hf O Hf O Hf Hf O Hf Hf Hf O Hf O O Hf O O Hf O Hf O Hf O O O O O O O O Hf Hf O Hf O O O O Hf O Hf O O O O Ba O O O O O O O O P P O O P P O O P O O O Ba P O", "tags": "1011100100000111101111000110011001011110001000101000001011010010000110101212212112111221121111211222112222122221212121221122122111121112222112121111111111111111111111111", "positions_angstrom": [[6.258, 10.31, 12.696], [4.267, 9.809, 8.637], [2.391, 2.755, 10.378], [0.352, 5.049, 12.22], [1.038, 2.68, 11.298], [1.011, 0.326, 6.59], [6.202, 9.382, 6.717], [7.526, 0.143, 11.768], [4.406, 6.244, 7.059], [1.91, 1.123, 5.489], [3.037, 5.492, 7.45], [6.726, 3.792, 5.029], [10.164, 8.204, 6.477], [0.918, 6.609, 10.156], [9.944, 2.75, 13.411], [8.913, 0.626, 12.521], [8.911, 3.504, 11.188], [7.624, 4.59, 7.447], [2.219, 9.249, 10.246], [5.084, 9.58, 14.756], [3.698, 3.219, 11.193], [2.733, 1.278, 9.812], [8.337, 10.475, 7.708], [10.288, 6.881, 9.019], [7.386, 8.302, 8.756], [2.009, 3.837, 9.214], [7.932, 9.27, 11.039], [5.408, 3.419, 7.311], [9.9, 5.67, 8.013], [2.98, 8.413, 11.399], [5.046, 9.322, 13.195], [10.489, 1.35, 7.296], [3.357, 1.663, 6.015], [0.696, 6.596, 11.799], [8.288, 2.269, 6.376], [4.722, 5.425, 12.094], [2.085, 7.334, 12.228], [5.508, 7.772, 12.963], [7.742, 7.882, 10.244], [9.252, 4.658, 5.525], [2.946, 2.609, 7.296], [0.332, 9.541, 5.864], [3.636, 9.508, 12.425], [2.288, 4.052, 7.625], [7.985, 3.82, 6.057], [8.599, 2.178, 9.011], [7.784, 2.75, 10.273], [4.647, 9.438, 7.096], [2.789, 10.312, 9.158], [0.233, 6.815, 5.842], [1.908, 10.267, 7.814], [6.268, 4.406, 8.3], [8.918, 1.454, 7.614], [4.84, 5.424, 5.693], [4.658, 3.817, 12.369], [10.433, 8.205, 8.092], [10.136, 7.561, 12.656], [6.626, 3.783, 9.743], [7.622, 9.087, 7.371], [9.087, 7.033, 10.101], [4.16, 0.255, 6.243], [5.475, 5.844, 8.267], [10.339, 3.513, 11.976], [4.175, 7.852, 6.849], [10.364, 5.351, 6.481], [8.543, 8.26, 6.318], [1.026, 4.237, 6.624], [5.287, 6.839, 11.65], [6.702, 6.833, 10.883], [4.233, 2.712, 5.099], [7.119, 1.397, 10.854], [5.255, 3.833, 5.714], [4.795, 3.661, 15.959], [6.52, 0.744, 24.788], [9.345, 2.115, 20.121], [6.523, 4.243, 24.798], [1.269, 0.742, 24.788], [9.388, 0.37, 19.076], [2.564, 9.484, 24.419], [2.259, 9.92, 20.05], [1.117, 5.995, 20.704], [9.29, 2.492, 23.028], [9.03, 3.708, 18.884], [3.381, 2.354, 19.566], [7.305, 1.563, 19.88], [8.962, 7.744, 24.84], [6.568, 5.99, 22.836], [6.974, 9.422, 15.405], [0.802, 2.375, 19.267], [6.565, 9.494, 22.83], [2.063, 2.216, 17.656], [0.042, 0.847, 21.207], [2.665, 6.901, 19.795], [4.766, 7.757, 21.197], [6.569, 2.5, 22.834], [4.197, 7.59, 10.71], [10.376, 9.856, 16.426], [1.317, 5.988, 22.836], [2.567, 2.488, 24.422], [6.521, 7.745, 24.789], [7.475, 10.35, 18.585], [0.135, 4.044, 21.183], [7.816, 9.49, 24.414], [4.037, 9.486, 23.028], [-0.097, 0.742, 23.314], [7.817, 2.49, 24.418], [5.747, 3.104, 18.229], [7.817, 5.991, 24.421], [2.566, 5.986, 24.423], [-0.098, 7.741, 23.315], [3.71, 7.738, 24.846], [4.385, 5.925, 20.335], [3.715, 4.236, 24.848], [0.364, 8.833, 18.09], [5.151, 7.738, 23.318], [0.137, 7.794, 21.033], [4.039, 5.988, 23.035], [7.32, 6.802, 17.982], [1.269, 7.738, 24.791], [-0.094, 4.241, 23.318], [2.672, 4.624, 20.871], [4.012, 9.536, 20.75], [8.962, 0.738, 24.839], [9.288, 9.492, 23.023], [6.336, 5.183, 16.936], [3.71, 0.733, 24.841], [1.319, 2.498, 22.835], [6.008, 10.512, 16.974], [5.967, 6.313, 19.26], [4.83, 0.775, 21.266], [5.37, 2.415, 20.165], [5.156, 4.24, 23.322], [5.236, 4.141, 21.068], [1.885, 2.828, 20.883], [3.898, 8.946, 17.255], [4.042, 2.49, 23.035], [1.315, 9.489, 22.832], [8.965, 4.239, 24.842], [5.151, 0.738, 23.316], [7.756, 8.51, 18.997], [0.344, 9.53, 20.0], [1.272, 4.24, 24.796], [8.439, 10.149, 16.724], [9.29, 5.991, 23.032], [9.042, 6.26, 14.475], [2.19, 6.946, 17.134], [0.347, 3.901, 17.106], [5.138, 10.144, 19.077], [8.054, 1.604, 14.655], [3.744, 0.985, 17.365], [10.337, 0.516, 14.578], [0.112, 8.17, 15.142], [1.042, 0.779, 17.006], [3.682, 3.543, 13.716], [9.928, 4.65, 18.042], [4.56, 10.234, 17.578], [8.42, 8.697, 14.121], [3.11, 5.445, 15.253], [3.409, 3.995, 15.16], [5.213, 4.272, 17.402], [8.956, 5.671, 17.404], [0.334, 5.564, 18.917], [9.306, 1.344, 13.864], [4.002, 4.909, 18.079], [6.819, 7.807, 16.374], [2.44, 3.034, 15.81], [7.48, 4.2, 14.628], [9.543, 7.618, 14.134], [6.105, 3.311, 12.679]]}, "run_times": ["melt and quench of 2 cells with the learned potential PET-MAD, 64 runs (169 atoms): 2,009 to 7,471 s each on 4 vCPUs (AMD EPYC, Intel Xeon).", "r²SCAN relaxation, 128 runs (169 atoms): 152 to 1,384 s each on 16 vCPUs (AMD EPYC, Intel Xeon).", "HSE06 single point, 4 runs (169 atoms): 619 to 763 s each on 16 vCPUs (AMD EPYC)."]}